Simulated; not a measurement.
{"formula": "Ba2GaSe4", "space_group": "P2_1/c", "property": "electric field gradients and quadrupole couplings", "method": {"name": "r²SCAN+rVV10", "program": "dft", "known_error": "In our tests on 74 crystals, 83 quadrupole couplings of various elements lay typically 10% from the measured ones, and within 25% four times in five, though small ones can be far off."}, "notes": ["The gradients are for atoms at rest. Vzz is the tensor's principal value of largest size. A coupling is the size of eQVzz/h, for the isotope's tabulated quadrupole moment Q (Stone, IAEA, INDC(NDS)-0833, 2021). A site's number counts its element's sites in the structure's order.", "The remaining notes are on the crystal's structure and ground state.", "The gap in r²SCAN+rVV10 is typically 20 to 30% too narrow, by our tests."], "caution": "Some of these results are doubtful; see the notes after them.", "structure": {"cell": {"a": 13.229, "b": 6.438, "c": 20.62, "beta": 104.36}, "sites": [["Ba", "4e", 0.0264, 0.2316, 0.1873], ["Ba", "4e", 0.1188, 0.2373, 0.4621], ["Ba", "4e", 0.3534, 0.7437, 0.451], ["Ba", "4e", 0.3929, 0.2353, 0.2839], ["Ga", "4e", 0.1964, 0.6826, 0.6], ["Ga", "4e", 0.3858, 0.1767, 0.5982], ["Se", "4e", 0.0809, 0.7264, 0.1653], ["Se", "4e", 0.1092, 0.7355, 0.4823], ["Se", "4e", 0.1868, 0.049, 0.3255], ["Se", "4e", 0.1879, 0.0795, 0.8248], ["Se", "4e", 0.2289, 0.1893, 0.1261], ["Se", "4e", 0.3727, 0.6953, 0.1161], ["Se", "4e", 0.3844, 0.2461, 0.4852], ["Se", "4e", 0.4571, 0.7354, 0.3214]], "relaxed_in": "r²SCAN+rVV10", "starting_structure": "a calculated one from the Materials Project"}, "values": {"sites": {"Ba1": {"Vzz_1e21_V_per_m2": -5.72, "asymmetry": 0.87, "isotope": "137Ba", "quadrupole_coupling_size_MHz": 32.7, "highest_NQR_line_MHz": 18.3}, "Ba2": {"Vzz_1e21_V_per_m2": 3.39, "asymmetry": 0.57, "isotope": "137Ba", "quadrupole_coupling_size_MHz": 19.4, "highest_NQR_line_MHz": 10.2}, "Ba3": {"Vzz_1e21_V_per_m2": 3.09, "asymmetry": 0.12, "isotope": "137Ba", "quadrupole_coupling_size_MHz": 17.6, "highest_NQR_line_MHz": 8.83}, "Ba4": {"Vzz_1e21_V_per_m2": 7.89, "asymmetry": 0.9, "isotope": "137Ba", "quadrupole_coupling_size_MHz": 45.0, "highest_NQR_line_MHz": 25.4}, "Ga1": {"Vzz_1e21_V_per_m2": -4.91, "asymmetry": 0.6, "Vzz_axis": "at 12° to its shortest bond (to Se)", "isotope": "69Ga", "quadrupole_coupling_size_MHz": 20.3, "highest_NQR_line_MHz": 10.8}, "Ga2": {"Vzz_1e21_V_per_m2": 4.12, "asymmetry": 0.87, "Vzz_axis": "at 84° to its shortest bond (to Se)", "isotope": "69Ga", "quadrupole_coupling_size_MHz": 17.1, "highest_NQR_line_MHz": 9.54}, "Se1": {"Vzz_1e21_V_per_m2": 24.6, "asymmetry": 0.24}, "Se2": {"Vzz_1e21_V_per_m2": 20.5, "asymmetry": 0.1}, "Se3": {"Vzz_1e21_V_per_m2": 59.7, "asymmetry": 0.01}, "Se4": {"Vzz_1e21_V_per_m2": 60.1, "asymmetry": 0.01}, "Se5": {"Vzz_1e21_V_per_m2": 17.8, "asymmetry": 0.95}, "Se6": {"Vzz_1e21_V_per_m2": -20.5, "asymmetry": 0.87}, "Se7": {"Vzz_1e21_V_per_m2": 22.4, "asymmetry": 0.08}, "Se8": {"Vzz_1e21_V_per_m2": 22.1, "asymmetry": 0.12}}}, "ground_state": {"method": "r²SCAN+rVV10", "program": "dft", "energy_above_hull_meV_per_atom": 0, "magnetic_order": "none"}, "notes_on_the_results": {"notes": ["By Löwdin's projections, Ga1's p orbital along the axis of Vzz holds 0.62 electrons, and the two across it 0.57 each on average; Ga2's p orbital along the axis of Vzz holds 0.57 electrons, and the two across it 0.62 each on average. These counts move charge from anions to cations, so they compare only between sites with like neighbours, and to about 0.03 electron. In our tests an imbalance of under 0.2 electron followed the gradient poorly.", "Where the asymmetry is near 1, Vzz's sign and axis say little."]}, "run_times": {"this_property": ["r²SCAN+rVV10 single point with electric field gradients (56 atoms, 24 k-points): 77 s on 16 vCPUs (AMD EPYC).", "r²SCAN+rVV10 single point (56 atoms, 24 k-points): 2.4 min on 16 vCPUs (AMD EPYC).", "Together these used 59 vCPU-minutes."]}}